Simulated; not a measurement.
{"formula": "ScO", "space_group": "P6_3/mmc", "property": "orbital make-up of the electronic states", "method": {"name": "r²SCAN, with Löwdin's projections of the states", "program": "our DFT code", "known_error": "In our tests on 61 crystals, our DFT code and VASP agreed within 0.05 eV on a centre and 1 point on a share nine times in ten, but another choice of orbitals often changes a share by 10 to 60% of itself, and typically moves a centre by 0.1 eV, or by 0.3 for an early metal's d and 0.7 for a metal's p."}, "notes": ["Our DFT code projects the states on free atoms' orbitals, made orthogonal by Löwdin's method, and our own script averages over energy, so counts and shares are approximate.", "A shell's centre is the mean energy of the middle 80% of its filled states, over all its element's atoms, and its marks are the means around their 10% and 90% points. Its count includes its share of the bonds, so a formally empty shell has one too.", "What a shell has below the lowest energy that is counted, as in the 2s bands of N, O and F, is left out, so its count can be short.", "Energies are from the Fermi level, and states are counted down to −12 eV. A shell may have gaps between its marks, so its centre is a mean and needn't be a level. Weight in a distant band can pull a mark far out, and the centre too.", "Densities of states are of both spins, and are converged to about 5%, except beside narrow peaks and in dips. Those at the Fermi level are averaged over about 0.1 eV, so beside a steep edge they take in its tail.", "The rest of the states lies in shells that aren't named, such as most elements' outer s, or in no orbital, as between the atoms. Most metals' empty p shells aren't projected on, so their neighbours' counts and shares take in part of that weight.", "The d shell of Sc is wide enough to take in part of the neighbours' states, so its weight in the filled states and at the Fermi level can be too high."], "structure": {"cell": {"a": 3.097, "c": 5.323}, "sites": [["Sc", "2c", "1/3", "2/3", 0.25], ["O", "2a", 0, 0, 0]], "relaxed_in": "r²SCAN", "starting_structure": "a calculated one from the Alexandria database"}, "values": {"filled_shells": {"Sc 3d": {"electrons_per_atom": 1.7, "centre_eV": -3.74, "lower_mark_eV": -7.8, "upper_mark_eV": -0.4}, "O 2p": {"electrons_per_atom": 5.0, "centre_eV": -6.86, "lower_mark_eV": -8.0, "upper_mark_eV": -5.7}}, "states_at_the_fermi_level_per_eV_per_atom": 0.3, "mean_states_per_eV_per_atom_in_ranges_from_the_fermi_level": {"−1.5 to 0 eV": 0.3, "−0.3 to 0 eV": 0.27, "0 to 0.3 eV": 0.33, "0 to 1.5 eV": 0.37}, "shares_at_the_fermi_level_percent": {"Sc 3d": 85, "O 2p": 8, "the rest": 8}, "states_at_the_fermi_level_per_eV_per_atom_of_its_element": {"Sc 3d": 0.51, "O 2p": 0.045}}, "ground_state": {"method": "r²SCAN", "program": "our DFT code", "energy_above_hull_meV_per_atom": 83, "magnetic_order": "none"}, "notes_on_the_results": {"notes": ["Within 1.5 eV of the Fermi level the density of states, per eV and atom and averaged over about 0.1 eV, is highest (0.52) at +0.65 eV. It stays above half of that from −0.18 to +1.43 eV. Within 1.5 eV of the Fermi level it is lowest (0.20) at the lower end of that range."]}, "run_times": {"this_property": ["Our DFT code, r²SCAN single point with density of states (4 atoms, 1,183 k-points, 7,488-point k-mesh for the density of states): 9 s on 4 vCPUs (AMD EPYC)."]}}